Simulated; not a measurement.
{"formula": "Zn3GaRhO6", "space_group": "R3m", "property": "phonon spectrum", "method": {"name": "harmonic phonons by finite displacements in r²SCAN", "program": "The DFT code for the forces and phonopy 4.13 for the interpolation, with our own scripts for the force constants and sums", "known_error": "In our tests of r²SCAN on insulators without moments, the highest optical frequency at Γ, without any longitudinal shift, was typically 1.3% from the measured one (91 crystals) and the entropy at 298 K 1.2% (62), with nine in ten within about 6 and 4%, but one soft polar mode was 30% too low."}, "notes": ["The force constants are from frozen waves at 8 distinct wavevectors, on a superlattice that is at least 12 Å across.", "The LO–TO splitting is from Born charges and ε∞ found by perturbation theory with r²SCAN.", "The optical frequencies at Γ are without the shift of the longitudinal modes.", "The sums over the modes are given whether or not the crystal survives to each temperature, and leave out anharmonicity and thermal expansion.", "An instability between the calculated wavevectors could be missed, as could a weak one to a uniform strain.", "The Debye temperature is that of a Debye spectrum with the same mean frequency, and can lie far from the usual one, which rests on the sound waves.", "The dispersion's lines are in the reciprocal axes of the conventional cell, and run from Γ up to the wave that doubles the primitive cell. A point with * is interpolated, which is least sure for the lowest branches, and can make a real mode imaginary. At ζ = 0 the longitudinal modes have their shift for that direction.", "Wavevectors q are in the reciprocal axes of the conventional cell.", "The remaining notes are on the crystal's structure and ground state.", "The gap of an oxide of Zn, Cd, In or tetravalent Sn in r²SCAN is often half the real one."], "structure": {"cell": {"a": 3.224, "c": 41.029}, "sites": [["Zn", "3a", 0, 0, 0], ["Zn", "3a", 0, 0, 0.1286], ["Zn", "3a", 0, 0, 0.5258], ["Ga", "3a", 0, 0, 0.3976], ["Rh", "3a", 0, 0, 0.2629], ["O", "3a", 0, 0, 0.0644], ["O", "3a", 0, 0, 0.1766], ["O", "3a", 0, 0, 0.3493], ["O", "3a", 0, 0, 0.4461], ["O", "3a", 0, 0, 0.5735], ["O", "3a", 0, 0, 0.9524]], "relaxed_in": "r²SCAN", "starting_structure": "a calculated one, made by putting other elements into a structure from the Materials Project or the Crystallography Open Database and relaxing it with the learned potential PET-OMat"}, "values": {"has_imaginary_modes": false, "highest_frequency_cm-1": 718, "optical_frequencies_at_gamma_cm-1": [51, 51, 65, 65, 97, 97, 144, 144, 146, 163, 242, 254, 366, 407, 407, 436, 436, 442, 442, 468, 468, 497, 497, 499, 562, 573, 621, 638, 638, 642], "highest_longitudinal_frequency_at_gamma_cm-1": 673, "frequencies_at_zone_boundary_cm-1": {"q = (0, 0, 3/2)": [28, 28, 35, 35, 69, 69, 76, 85, 97, 97, 144, 144, 210, 221, 272, 407, 407, 436, 436, 441, 442, 442, 468, 468, 497, 497, 558, 569, 594, 621, 638, 638, 648], "q = (1/2, 0, 1/2)": [93, 111, 126, 128, 132, 153, 162, 181, 218, 223, 241, 255, 273, 296, 311, 361, 408, 439, 440, 451, 470, 471, 474, 475, 486, 499, 532, 552, 566, 570, 620, 652, 703], "q = (0, 1/2, 1)": [93, 111, 125, 128, 134, 153, 160, 181, 219, 223, 242, 254, 272, 297, 311, 361, 408, 439, 444, 453, 458, 465, 480, 483, 485, 496, 532, 551, 568, 570, 620, 652, 703]}, "dispersion_cm-1": {"(ζ, 0, 0)": {"ζ = 0": [0, 0, 0, 51, 52, 65, 65, 97, 97, 144, 144, 146, 163, 242, 254, 366, 407, 417, 436, 440, 442, 467, 468, 470, 497, 499, 559, 562, 573, 621, 638, 642, 673], "ζ = 3/4": [72, 92, 93, 100, 115, 132, 141, 155, 165, 180, 200, 219, 233, 243, 268, 286, 427, 429, 443, 449, 460, 467, 470, 488, 494, 515, 534, 556, 564, 599, 619, 645, 718], "ζ = 3/2": [93, 111, 125, 128, 134, 153, 160, 181, 219, 223, 242, 254, 272, 297, 311, 361, 408, 439, 444, 453, 458, 465, 480, 483, 485, 496, 532, 551, 568, 570, 620, 652, 703]}, "(ζ, ζ, 0)": {"ζ = 0": [0, 0, 0, 51, 52, 65, 65, 97, 97, 144, 144, 146, 163, 242, 254, 366, 407, 417, 436, 440, 442, 467, 468, 470, 497, 499, 559, 562, 573, 621, 638, 642, 673], "ζ = 1/3*": [116, 128, 149, 154, 157, 161, 172, 204, 232, 239, 242, 266, 284, 288, 295, 346, 376, 395, 464, 467, 469, 471, 497, 510, 515, 525, 537, 538, 553, 575, 579, 684, 684], "ζ = 1/2": [93, 111, 125, 128, 134, 153, 160, 181, 219, 223, 242, 254, 272, 297, 311, 361, 408, 439, 444, 453, 458, 465, 480, 483, 485, 496, 532, 551, 568, 570, 620, 652, 703]}, "(0, 0, ζ)": {"ζ = 0": [0, 0, 0, 51, 51, 65, 65, 97, 97, 144, 144, 147, 164, 250, 263, 407, 407, 436, 436, 441, 442, 442, 468, 468, 497, 497, 558, 569, 594, 621, 638, 638, 648], "ζ = 3/4*": [16, 16, 41, 44, 44, 67, 67, 97, 97, 119, 144, 144, 188, 238, 269, 407, 407, 436, 436, 441, 442, 442, 468, 468, 497, 497, 558, 569, 594, 621, 638, 638, 648], "ζ = 3/2": [28, 28, 35, 35, 69, 69, 76, 85, 97, 97, 144, 144, 210, 221, 272, 407, 407, 436, 436, 441, 442, 442, 468, 468, 497, 497, 558, 569, 594, 621, 638, 638, 648]}}, "density_of_states": {"bin_width_cm-1": 40, "percent_of_modes": [0, 2, 8, 11, 6, 9, 6, 5, 2, 1, 6, 13, 10, 7, 6, 4, 3, 3]}, "mean_frequency_cm-1": 359, "mean_frequency_by_element_cm-1": {"Zn": 189, "Ga": 254, "Rh": 245, "O": 480}, "debye_temperature_of_the_mean_frequency_K": 688, "widest_gap_cm-1": 0, "zero_point_energy_meV_per_atom": 66.7, "vibrational_free_energy_meV_per_atom": {"50 K": 67, "100 K": 65, "200 K": 56, "298 K": 41, "600 K": -44, "1000 K": -212}, "vibrational_entropy_J_per_K_mol_atoms": {"50 K": 1.1, "100 K": 4.5, "200 K": 12.2, "298 K": 19.0, "600 K": 34.0, "1000 K": 46.1}, "isochoric_heat_capacity_J_per_K_mol_atoms": {"50 K": 2.7, "100 K": 7.5, "200 K": 14.9, "298 K": 19.0, "600 K": 23.1, "1000 K": 24.3}, "isochoric_specific_heat_at_298_K_J_per_g_K": 0.45, "mean_on_site_force_constant_N_per_m": {"Zn": 179, "Ga": 347, "Rh": 439, "O": 234}, "rms_displacement_along_one_axis_at_298_K_Å": {"Zn": 0.081, "Ga": 0.068, "Rh": 0.055, "O": 0.076}, "rms_displacement_along_one_axis_at_0_K_Å": {"Zn": 0.042, "Ga": 0.036, "Rh": 0.029, "O": 0.052}, "rms_displacement_by_axis_at_298_K_Å": {"Zn": {"c": 0.078, "perpendicular to c": 0.083}, "Ga": {"c": 0.076, "perpendicular to c": 0.064}, "Rh": {"c": 0.06, "perpendicular to c": 0.053}, "O": {"c": 0.077, "perpendicular to c": 0.075}}}, "ground_state": {"method": "r²SCAN", "program": "dft", "energy_above_hull_meV_per_atom": 32, "magnetic_order": "none"}, "notes_on_the_results": {"notes": ["The zone's boundary is listed only where a wave doubles the cell. The softest mode there has 52% of its kinetic energy on Zn, 25% on Ga and 19% on O, and moves the atoms mostly perpendicular to c.", "The spectrum has no gap wider than 6 cm⁻¹."]}, "run_times": {"this_property": ["r²SCAN single point (11 atoms, 512 k-points): 23 s on 4 vCPUs (AMD EPYC).", "r²SCAN single point, 155 runs: from 15 s (11 atoms, 512 k-points) to 1.7 min (44 atoms, 128 k-points) on 16 vCPUs (AMD EPYC), summing to 2.1 h.", "r²SCAN DFPT permittivity and Born charges with their ground state (11 atoms, 200 k-points, further k-points of its own for the field's response): 30 s on 16 vCPUs (AMD EPYC).", "phonopy, phonon spectrum and thermal properties from given force constants (11 atoms): 5 s on 4 vCPUs (AMD EPYC).", "phonopy, phonon density of states from given force constants (11 atoms): 3 s on 4 vCPUs (AMD EPYC).", "phonopy, phonon dispersion from given force constants (11 atoms): 2 s on 4 vCPUs (AMD EPYC).", "Together these used 34 vCPU-hours."]}}